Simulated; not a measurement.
{"formula": "RhPd3Pt8", "space_group": "P1", "property": "magnetic ground state among collinear orders", "method": {"name": "r²SCAN", "program": "dft", "known_error": "On metals with no moment on V to Ni or in an f shell in our tests, it told rightly whether a magnet has a net moment or is an antiferromagnet in 4 of 7, gave moments to 7 of 18 that have no magnetic order, and made weak magnets' moments several times too large. Its competing phases and elements may have used any of our builds. Put on one zero, their energies agreed within 0.13 meV per atom in nine of ten, but about one magnetic run in fifty ended in another state."}, "notes": ["The moments are spins alone, and a site's is that within a sphere whose radius is about 0.4 of its atom's shortest bond.", "A label such as Pd1 counts that element's sites, in the structure's order.", "The values with spin–orbit coupling rest on a further run, with no atom moved and the spins started along c. All the others leave it out.", "The magnetic orders were compared without spin–orbit coupling, which is strong on Rh, and can change which is lowest.", "r²SCAN can give a metal moments that are too large, or that the real one lacks, and can choose the wrong order."], "caution": "Some of these results are doubtful; see the notes after them.", "values": {"magnetic_order": "ferromagnetic", "kind_of_order_is_decided_in_this_method": true, "net_moment_μB_per_formula_unit": 4.89, "magnetisation_T": 0.31, "site_moments_μB": {"Rh": 1.04, "Pd1": 0.29, "Pd2": 0.33, "Pd3": 0.32, "Pt1": 0.39, "Pt2": 0.43, "Pt3": 0.43, "Pt4": 0.37, "Pt5": 0.43, "Pt6": 0.36, "Pt7": 0.33, "Pt8": 0.36}, "spin_polarisation_at_fermi_level_percent": -12, "with_spin_orbit": {"sizes_of_spin_moments_μB": {"Rh": 0.79, "Pd": 0.2, "Pt": 0.23}, "net_spin_moment_μB_per_formula_unit": 3.15}, "without_it_on_the_same_k_points": {"sizes_of_spin_moments_μB": {"Rh": 1.01, "Pd": 0.3, "Pt": 0.38}, "net_spin_moment_μB_per_formula_unit": 4.77}}, "structure": {"cell": {"a": 4.802, "b": 5.548, "c": 7.343, "alpha": 112.1, "beta": 90.11, "gamma": 90.03}, "sites": [["Rh", "1a", 0, 0, 0], ["Pd", "1a", 0.3335, 0.3342, 0.6685], ["Pd", "1a", 0.1665, 0.9173, 0.3326], ["Pd", "1a", 0.4981, 0.2527, 1.0042], ["Pt", "1a", 0.3316, 0.8353, 0.6717], ["Pt", "1a", 0.1637, 0.4157, 0.3316], ["Pt", "1a", 0.5007, 0.7568, 0.0045], ["Pt", "1a", 0.8339, 0.586, 0.6707], ["Pt", "1a", 0.8338, 0.084, 0.6715], ["Pt", "1a", 0.6695, 0.1691, 0.3354], ["Pt", "1a", 0.6649, 0.6699, 0.3377], ["Pt", "1a", 0.9976, 0.5007, 1.0003]], "relaxed_in": "r²SCAN", "starting_structure": "a calculated one from the Alexandria database"}, "ground_state": {"method": "r²SCAN", "program": "dft", "energy_above_hull_meV_per_atom": 13}, "notes_on_the_results": {"notes": ["The polarisation is averaged over about 0.1 eV, and is negative since it favours the minority spin.", "The crystal's relaxation moved far from the starting structure.", "This is the lowest state found from 65 collinear starts. With the two compared states relaxed and with the full k-points, the best other state, in which the share of Pt8–Rh pairs that are opposed is all at 6.78 Å, lies 66 meV per Rh higher. Most of the moment lies outside the spheres of the atoms that count as magnetic, so these energies aren't couplings between those atoms' spins."]}}